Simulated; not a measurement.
{"formula": "MgCr3(SO4)6", "space_group": "R3", "property": "orbital make-up of the electronic states", "method": {"name": "r²SCAN+U (U = 1 eV on Cr), with Löwdin's projections of the states", "program": "our DFT code", "known_error": "In our tests on eleven compounds of Cr to Ni, VASP's U, which acts on other orbitals than our DFT code's, gave the d states 1 to 9 points more of the valence edge, in one made the lowest empty state another band's, and moved the d states' centre up by up to 0.4 eV and the anion's p down by up to 0.6 in the five where those were compared, while another choice of orbitals often changes a share by 10 to 60% of itself."}, "notes": ["Our DFT code projects the states on free atoms' orbitals, made orthogonal by Löwdin's method, and our own script averages over energy, so counts and shares are approximate.", "A shell's centre is the mean energy of the middle 80% of its filled states, over all its element's atoms, and its marks are the means around their 10% and 90% points. Its count includes its share of the bonds, so a formally empty shell has one too.", "What a shell has below the lowest energy that is counted, as in the 2s bands of N, O and F, is left out, so its count can be short.", "Energies are from the valence-band top, and states are counted down to −12 eV. A shell may have gaps between its marks, so its centre is a mean and needn't be a level. Weight in a distant band can pull a mark far out, and the centre too.", "The U lowers the filled states of the shell that it acts on and raises the empty ones, so these figures depend on its size.", "The shares of the highest filled and the lowest empty state are means over any states that are degenerate with them. Those within 0.3 eV can differ, since a flatter band nearby can outweigh that state.", "The rest of the states lies in shells that aren't named, such as most elements' outer s, or in no orbital, as between the atoms. Most metals' empty p shells aren't projected on, so their neighbours' counts and shares take in part of that weight.", "The remaining notes are on the crystal's structure and ground state.", "In our tests on oxides, the gap in r²SCAN with a U missed measured ones by 0.5 eV on average, and was about as often too wide as too narrow.", "r²SCAN+U can choose the wrong magnetic order, or give one to a crystal that really has none."], "caution": "The crystal's structure or ground state is in some doubt; see the notes after the results.", "structure": {"cell": {"a": 8.126, "c": 22.241}, "sites": [["Mg", "3a", 0, 0, 0.0002], ["Cr", "3a", 0, 0, 0.2055], ["Cr", "3a", 0, 0, 0.5108], ["Cr", "3a", 0, 0, 0.7138], ["S", "9b", 0.0422, 0.6683, 0.7758], ["S", "9b", 0.0459, 0.3746, 0.2734], ["O", "9b", 0.021, 0.8056, 0.053], ["O", "9b", 0.039, 0.2155, 0.9448], ["O", "9b", 0.082, 0.2182, 0.5604], ["O", "9b", 0.0983, 0.2317, 0.2563], ["O", "9b", 0.1405, 0.459, 0.331], ["O", "9b", 0.1664, 0.7075, 0.4361], ["O", "9b", 0.1902, 0.7531, 0.8232], ["O", "9b", 0.1913, 0.7484, 0.1288]], "relaxed_in": "r²SCAN+U (U = 1 eV on Cr)", "starting_structure": "a calculated one from the Materials Project"}, "values": {"filled_shells": {"Cr 3d": {"electrons_per_atom": 4.0, "centre_eV": -2.64, "lower_mark_eV": -7.1, "upper_mark_eV": -0.2}, "S 3p": {"electrons_per_atom": 1.2, "centre_eV": -6.7, "lower_mark_eV": -7.8, "upper_mark_eV": -3.2}, "O 2p": {"electrons_per_atom": 4.9, "centre_eV": -3.45, "lower_mark_eV": -7.7, "upper_mark_eV": -0.8}}, "shares_within_0.3_eV_of_the_valence_band_top_percent": {"O 2p": 59, "Cr 3d": 38, "the rest": 3}, "shares_within_0.3_eV_of_the_conduction_band_bottom_percent": {"O 2p": 49, "Cr 3d": 48, "the rest": 3}, "shares_of_the_highest_filled_state_percent": {"O 2p": 57, "Cr 3d": 39, "the rest": 3}, "shares_of_the_lowest_empty_state_percent": {"Cr 3d": 48, "O 2p": 48, "S 3p": 1, "the rest": 3}, "other_spins_edge_below_the_valence_band_top_eV": 0.59, "other_spins_edge_above_the_conduction_band_bottom_eV": 2.48, "top_and_bottom_have_opposite_spins": false}, "ground_state": {"method": "r²SCAN+U", "program": "our DFT code", "energy_above_hull_meV_per_atom": 13, "magnetic_order": "ferromagnetic"}, "notes_on_the_results": {"notes": ["The remaining notes are on the crystal's structure and ground state.", "The electrons with a U may settle in several states, and this is the lowest that a search found in this cell."]}, "run_times": {"this_property": ["Our DFT code, r²SCAN+U single point with density of states (34 atoms, 5×5×5 k-mesh, 9×9×9 k-mesh for the density of states, spin-polarised): 4.4 min on 16 vCPUs (AMD EPYC)."]}}